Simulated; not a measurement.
{"formula": "V5FeRu4", "space_group": "P4/mmm", "property": "optical response and colour of a metal", "method": {"name": "r²SCAN", "program": "dft", "known_error": "In our tests on 21 metals, its reflectance near 633 nm missed the measured one by 4 percentage points in the median, but by 19 to 28 in copper, TiN and AuAl₂, and in an earlier test by 38 in VN."}, "notes": ["The spectrum is that of independent particles, without local fields or spin–orbit coupling. The free electrons' damping isn't calculated, but taken as 0.1 eV. The transitions between bands are smeared by 0.1 eV, and their lifetimes, which would smooth peaks and dips, are left out.", "A reflectance is a flat surface's at normal incidence, and the colour is that of its mirror reflection in daylight. They and ε are means over polarisations. The film is free-standing and has that mean ε, and the sunlight is AM1.5G. The sphere is far smaller than the wavelength, and a value for a range is a mean over photon energy. The dip is the lowest clear local minimum from 390 to 750 nm, and its place is only rough.", "These are the figures of the magnetic order that is given, and can change much with that order. The plasma energy and colour can be far off if the moments are false.", "The lowest plasmon is taken as the first energy at which ε₁ rises through zero with an ε₂ under 2, or under 5 if that zero is sharp. The strongest peak of energy loss can lie far higher. Over 8 eV ε₁ often grazes zero, so the plasmon can be many eV wide, and another zero could have counted. Its energy hasn't been tested against measurement.", "The remaining notes are on the crystal's structure and ground state.", "r²SCAN puts the magnetic metals Cr, Fe and Co too low in energy beside many of their compounds, so one that has been made can seem unstable, most of all where that element is among its competing phases.", "r²SCAN can give a metal moments that are too large, or that the real one lacks, and can choose the wrong order."], "values": {"unscreened_plasma_energy_of_free_electrons_eV": 4.84, "least_unscreened_plasma_energy_over_polarisations_eV": 4.18, "polarisation_of_plasmon_and_onset": "across c", "lowest_plasmon_eV": 10.96, "interband_onset_eV": null, "reflectance_percent": {"450 nm": 63, "550 nm": 56, "633 nm": 58, "650 nm": 58}, "permittivity_at_633_nm": {"ε1": 7.9, "ε2": 31}, "dip_in_reflectance": {"wavelength_nm": 530, "reflectance_percent": 56}, "interband_ε2": {"0.5 eV": 76, "0.75 eV": 39, "1 eV": 32, "1.25 eV": 30, "1.5 eV": 28, "2 eV": 31, "3 eV": 32, "5 eV": 12}, "colour_CIELAB": {"L*": 80, "a*": 3, "b*": -4, "C*": 5}, "sunlight_absorbed_by_an_opaque_piece_percent": 37, "daylight_through_a_10_nm_film_percent": 13, "width_of_hyperbolic_range_eV": 0.0, "absorption_of_a_small_sphere_in_water_um2_per_um3": {"400 to 700 nm": 7.4, "700 to 1350 nm": 4.3}, "mean_interband_ε2_from_800_to_2500_nm": 37}, "structure": {"cell": {"a": 2.98, "c": 14.867}, "sites": [["V", "1a", 0, 0, 0], ["V", "2g", 0, 0, 0.2028], ["V", "2g", 0, 0, 0.4056], ["Fe", "1d", 0.5, 0.5, 0.5], ["Ru", "2h", 0.5, 0.5, 0.1011], ["Ru", "2h", 0.5, 0.5, 0.305]], "relaxed_in": "r²SCAN", "starting_structure": "a calculated one from the Alexandria database"}, "ground_state": {"method": "r²SCAN", "program": "dft", "energy_above_hull_meV_per_atom": 55, "magnetic_order": "ferrimagnetic"}, "notes_on_the_results": {"notes": ["The free electrons' plasma energy is 4.84 eV (5.1 across c and 4.2 along c). The plasmon is given for light polarised across c, where the crystal conducts best. That polarisation's ε₁ first rises through zero at 1.31 eV, but with an ε₂ of 30 that is too damped to count as a plasmon. The lowest zero that is sharp, or has little loss, is the plasmon at 10.96 eV.", "Up to 8 eV, the mean ε₂ of the transitions between bands has a local peak of 37 at 2.7 eV. For light polarised across c, the ε₂ of the transitions between bands is already over 1 at 0.3 eV, the lowest energy that is looked at, so no onset is given. A clear window, in which it stays under 1 just above the plasmon, is looked for only where the plasmon lies under 5 eV.", "The absorption of a small sphere of it in water has no strong, clear peak between 0.5 and 5 eV, but rises to 35 μm² per μm³ by 5 eV. The sphere's plasmon needs ε₁ near −3.5 and a small ε₂."]}, "run_times": {"this_property": ["r²SCAN single point with independent-particle optics (10 atoms, 676 k-points, 338-point k-mesh for the optics, 169 bands, k·p interpolation between the k-points, spin-polarised): 4.1 min on 4 vCPUs (AMD EPYC)."]}}